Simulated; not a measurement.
{"formula": "TiPd3Pt6", "space_group": "P2_1/m", "property": "plasma frequency and Fermi velocity", "method": {"name": "r²SCAN", "program": "The DFT code and BoltzTraP2 26.3.1", "known_error": "In our tests on 28 metals, its plasma frequencies missed the measured ones by 13% in the median and were mostly too high, most of all in the magnets Fe and FeSn, at 1.7 and 2.6 times the measured."}, "notes": ["The sums over the Fermi surface are at 300 K, without spin–orbit coupling. The plasma frequency is Drude's, unscreened. All electrons are taken to have one mean free path λ, which isn't calculated. Correlations that make electrons heavier are left out."], "caution": "Some of these results are doubtful; see the notes after them.", "structure": {"cell": {"a": 8.772, "b": 3.902, "c": 8.849, "beta": 90.45}, "sites": [["Ti", "2e", 0.0609, 0.25, 0.3819], ["Pd", "2e", 0.2501, 0.25, 0.9915], ["Pd", "2e", 0.4502, 0.25, 0.5999], ["Pd", "2e", 0.651, 0.25, 0.2063], ["Pt", "2e", 0.1363, 0.25, 0.6861], ["Pt", "2e", 0.3471, 0.25, 0.3004], ["Pt", "2e", 0.5521, 0.25, 0.9026], ["Pt", "2e", 0.7638, 0.25, 0.5024], ["Pt", "2e", 0.8494, 0.25, 0.7981], ["Pt", "2e", 0.9514, 0.25, 0.1043]], "relaxed_in": "r²SCAN", "starting_structure": "a calculated one from the Alexandria database"}, "values": {"plasma_frequency_eV": 3.22, "rms_fermi_velocity_1e5_m_per_s": 2.37, "resistivity_times_mean_free_path_1e-16_ohm_m2": 13.1, "lowest_plasma_frequency_eV": 2.75, "highest_plasma_frequency_eV": 3.59, "resistivity_times_mean_free_path_along_best_axis_1e-16_ohm_m2": 10.4, "resistivity_times_mean_free_path_along_worst_axis_1e-16_ohm_m2": 16.9}, "ground_state": {"method": "r²SCAN", "program": "dft", "energy_above_hull_meV_per_atom": 25, "magnetic_order": "none"}, "notes_on_the_results": {"notes": ["The plasma frequency is 3.59 eV along b, 3.25 at 12° from c and 2.75 at 12° from the normal to the bc plane, with a root mean square of 3.22. On their own k-mesh, these sums have 1.07 states per eV and atom at the Fermi level.", "The resistivity times λ is 10.4 × 10⁻¹⁶ Ω m² along b, 13.6 at 13° from c and 16.9 at 13° from the normal to the bc plane, with a harmonic mean of 13.1.", "These figures aren't quite converged: between the two densest k-meshes that were used, the lowest, the middle and the highest plasma frequency differ by 0.10, 0.15 and 0.11 eV, and their root mean square by 4%.", "A check of the slopes at some points suggests that the interpolation makes the plasma frequency about 5% too low."]}, "run_times": {"this_property": ["r²SCAN single point with band energies, 38 runs (20 atoms, 168 k-points): from 26 s (bands at 80 k-points) to 2.3 min (bands at 520 k-points) on 16 vCPUs, summing to 50 min.", "BoltzTraP2, band interpolation and Boltzmann transport, 4 runs (20 atoms, 15 bands): from 5 s (80 irreducible k-points) to 15 s (1,388 irreducible k-points) on 4 vCPUs (AMD EPYC), summing to 31 s.", "BoltzTraP2, band interpolation and Boltzmann transport, 2 runs (20 atoms): 31 s (16 bands, 3,729 irreducible k-points) and 7.0 min (17 bands, 10,387 irreducible k-points) on 32 vCPUs (AMD EPYC).", "Together these used 17 vCPU-hours."]}}